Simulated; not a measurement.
{"material": "P4₂/mnm NiF₂(101) on Pnma GeSe(100)", "family": "junctions of semiconductors and insulators", "design": {"substrate": "GeSe", "film": "NiF2", "fit": 1}, "method": "One abrupt interface between two stoichiometric slabs in vacuum, at 0 K, with the film strained to the substrate. Indices are on the axes of each space group's standard setting. Each crystal was relaxed beforehand in r²SCAN+rVV10 in VASP. The learned potential PET-MAD ranked its faces and endings, and with D3 chose the arrangement, and but for magnetic metals and some other magnets set the film's thinning and inner displacements and each slab's far face, which DFT holds as they are. r²SCAN+rVV10 in our DFT code (PAW, 480 eV, dipole correction) relaxed up to 6 Å on each side of the interface, and the same atoms of each slab alone, for up to three pairs of endings. The values are those of the pair with the highest work of separation less the cost of its two cuts, which is the potential's less what the bare slabs gain in DFT. Band edges are those of the unstrained bulk crystals in HSE06, plus any spin–orbit shift from r²SCAN in VASP, lined up by the atoms' potentials in each slab's middle, and followed to the interface along any field there.", "check_against_measurements": {"summary": "The valence offsets were compared with published measurements on 103 pairs, whatever face was measured, and the conduction offsets on 40, many of them derived from measured gaps. They were 0.91 and 0.93 eV off (root mean square). Half of the valence offsets were within 0.38 eV, but 19 missed by over 1 eV, and the worst by 3.9 eV. Sorted afterwards, those with a face that is said to be made neutral by a partly filled plane, or with a warning of a field, did no better than predicting no change, and those with a gap of over 6 eV were about 1.2 eV off. The work and the dipole are unchecked. About a fifth of the library was added after this comparison: most of its magnets, ordered alloys and semimetals, every crystal of over 24 atoms, and those with Pr, Nd or a noble gas.", "properties": {"valence offset": {"bar": "missed, with a mean error in a change of 0.92 eV, against a bar of 0.35 and 1.76 for predicting no change", "least_change_taken_as_resolved": "0.95 eV"}, "conduction offset": {"bar": "missed, with a mean error in a change of 0.70 eV, against a bar of 0.35 and 1.42 for predicting no change", "least_change_taken_as_resolved": "0.95 eV"}}}, "warnings": ["HSE06 can miss a magnet's gap by over 1 eV. It makes those of iron(III)'s and chromium(III)'s oxides too wide, and those of manganese(II)'s compounds too narrow.", "Nothing tests how far the two crystals would react in time, or whether this interface could be grown. Other faces, endings or oxygen contents can give very different values."], "caution": "Some of these results are doubtful; see the notes after them.", "substrate": {"formula": "GeSe", "space_group": "Pnma", "lattice_lengths_A": [10.904, 3.785, 4.571], "face": "(100)", "cells_in_the_ending": 1, "outer_planes_before_relaxing": "GeSe, GeSe at 2.6 Å", "on_the_relaxed_bare_face": "each element's outermost atom lies at a depth of 0.0 Å for Ge and 0.2 Å for Se", "hse06_gap_eV": 1.33, "r2scan_rvv10_gap_without_spin_orbit_coupling_eV": 1.04, "spin_orbit_coupling_included": true, "bare_ionisation_energy_eV": 4.96, "bare_electron_affinity_eV": 3.63}, "film": {"formula": "NiF2", "space_group": "P4_2/mnm", "lattice_lengths_A": [4.618, 4.618, 3.058], "face": "(101)", "cells_in_the_ending": 1, "outer_planes_before_relaxing": "F₂, Ni₂ at 0.8 Å, F₂ at 1.5 Å, F₂ at 2.5 Å", "on_the_relaxed_bare_face": "each element's outermost atom lies at a depth of 0.0 Å for F and 0.8 Å for Ni", "space_group_note": "The group is that without the spins. The cell was relaxed in a magnetic order of lower symmetry.", "note": "The lattice lengths are the unstrained crystal's, and the bare levels the strained film's.", "hse06_gap_eV": 5.99, "r2scan_rvv10_gap_without_spin_orbit_coupling_eV": 3.04, "spin_orbit_coupling_included": false, "bare_ionisation_energy_eV": 8.74, "bare_electron_affinity_eV": 2.75}, "fit": "2 cells of NiF₂(101) on 3 of GeSe(100), with [010] along [001], in 51.9 Å² and 156 atoms; the film is strained by +2.5% and −1.0% in the plane and −0.3% along its normal", "values": {"valence_offset_eV": -3.5, "conduction_offset_eV": 1.15, "work_of_separation_J_per_m2": 0.37, "shortest_distance_across_A": 2.59, "interface_dipole_eV": 0.28, "alignment": "straddling (type I), with the lower conduction edge in GeSe and the higher valence edge in GeSe"}, "standard_errors": {}, "definitions": {"valence_offset_eV": "The film's valence edge less the substrate's.", "conduction_offset_eV": "The film's conduction edge less the substrate's.", "work_of_separation_J_per_m2": "The energy to part the interface into two relaxed slabs, with the film still strained.", "shortest_distance_across_A": "The shortest distance between an atom of the substrate and one of the film.", "interface_dipole_eV": "How far joining raises the film's levels against the substrate's, from where a common vacuum level puts them."}, "search": ["the learned potential PET-MAD, with D3's dispersion, relaxed 32 placings, and has a work of separation of 0.32 J/m² for this one", "GeSe ends, before relaxing and in one cell of its face, in GeSe, GeSe at 2.6 Å", "NiF₂ ends, before relaxing and in one cell of its face, in F₂, Ni₂ at 0.8 Å, F₂ at 1.5 Å, F₂ at 2.5 Å", "the potential has no spin, and was given Mg in place of Ni"], "other_endings": [], "bonding": "shortest distance across 2.59 Å (F–Ge, the film's atom first); contacts within 1.17 times their covalent radii and 0.7 Å of both atoms' shortest: none", "magnetism": ["bulk NiF₂ is antiferromagnetic, with 1.7 µB on Ni, which came lowest from 7 collinear starts in VASP's r²SCAN before it was relaxed, by 14 meV for each magnetic atom; longer and non-collinear orders weren't tried, and the real crystal's may differ", "in our DFT code's spheres, which differ from VASP's, its magnetic atoms nearest the interface have 1.6 to 1.7 µB on Ni, against 1.7 µB on Ni at the bare face; inside the slab they have 1.7 µB on Ni", "NiF₂'s cells are counted as magnetic ones, and its slab's moments needn't cancel", "with spins started as in the bulk, the joined cell has 0.0 µB, and its parts 0.0"], "moments_of_the_structures_atoms_bohr_magnetons": [0.0, -0.0, -0.0, -0.0, -0.0, 0.0, 0.0, 0.0, 0.0, 0.0, -0.0, -0.0, 0.0, 0.0, 0.0, 0.0, 0.0, -0.0, -0.0, -0.0, 0.0, -0.0, -0.0, -0.0, -0.0, 0.0, -0.0, -0.0, 0.0, -0.0, 0.0, -0.0, -0.0, 0.0, -0.0, 0.0, 0.01, -0.0, 0.01, -0.0, -0.0, -0.0, -0.0, -0.0, -0.0, 0.0, 0.0, -0.0, 0.0, -0.0, 0.0, -0.0, -0.0, 0.0, 0.0, 0.0, -0.0, -0.0, 0.0, -0.0, -0.0, 0.0, 1.66, -1.66, -0.03, 0.03, -0.05, 0.05, 1.7, -1.7, -0.04, 0.04, -0.04, 0.04, 1.7, -1.7, -0.04, 0.04, -0.03, 0.03, 1.7, -1.7, -0.04, 0.04, -0.04, 0.04, 1.7, -1.7, -0.04, 0.04, -0.03, 0.03, 1.7, -1.7, -0.04, 0.04, -0.03, 0.03, 1.7, -1.7, -0.05, 0.04, -0.03, 0.03, 1.65, -1.65, -0.0, 0.0, -0.0, 0.0, 1.66, -1.66, -0.03, 0.03, -0.05, 0.05, 1.7, -1.7, -0.04, 0.04, -0.04, 0.04, 1.7, -1.7, -0.04, 0.04, -0.03, 0.03, 1.7, -1.7, -0.04, 0.04, -0.04, 0.04, 1.7, -1.7, -0.04, 0.04, -0.03, 0.03, 1.7, -1.7, -0.04, 0.04, -0.03, 0.04, 1.7, -1.7, -0.05, 0.05, -0.04, 0.03, 1.66, -1.66, -0.0, 0.0], "structure": {"cell_A": [[0.0, 4.571, 0.0], [-11.356, 0.0, 0.0], [0.0, 0.0, 60.48]], "symbols": "Ge Se Se Ge Ge Se Se Ge Ge Se Se Ge Ge Se Se Ge Ge Se Se Ge Ge Se Se Ge Ge Se Se Ge Ge Se Se Ge Ge Se Se Ge Ge Se Se Ge Ge Se Se Ge Ge Se Se Ge Ge Se Se Ge Ge Se Se Ge Ge Se Se Ge F F Ni Ni F F F F Ni Ni F F F F Ni Ni F F F F Ni Ni F F F F Ni Ni F F F F Ni Ni F F F F Ni Ni F F F F Ni Ni F F F F Ni Ni F F F F Ni Ni F F F F Ni Ni F F F F Ni Ni F F F F Ni Ni F F F F Ni Ni F F F F Ni Ni F F F F Ni Ni F F", "substrate_atoms": 60, "positions_from_the_learned_potential_A": [[-4.74, 2.82, 6.97], [-6.63, 4.54, 7.18], [-4.73, 2.26, 9.44], [-6.63, 0.55, 9.66], [-4.73, 4.04, 12.49], [-6.62, 2.34, 12.75], [-4.73, 0.05, 14.98], [-6.62, 1.75, 15.25], [-4.73, 2.82, 17.94], [-6.62, 4.52, 18.21], [-4.73, 2.23, 20.43], [-6.62, 0.53, 20.7], [-4.73, 4.04, 23.39], [-6.62, 2.34, 23.66], [-4.73, 0.05, 25.89], [-6.62, 1.75, 26.15], [-4.71, 2.85, 29.03], [-6.61, 0.01, 29.14], [-4.73, 2.28, 31.53], [-6.62, 0.52, 31.63], [-0.95, 2.82, 6.97], [-2.84, 4.54, 7.18], [-0.95, 2.26, 9.44], [-2.84, 0.55, 9.66], [-0.95, 4.04, 12.49], [-2.84, 2.34, 12.75], [-0.95, 0.05, 14.98], [-2.84, 1.75, 15.25], [-0.95, 2.82, 17.94], [-2.84, 4.52, 18.21], [-0.95, 2.23, 20.43], [-2.84, 0.53, 20.7], [-0.95, 4.04, 23.39], [-2.84, 2.34, 23.66], [-0.95, 0.05, 25.89], [-2.84, 1.75, 26.15], [-0.94, 2.86, 29.07], [-2.82, 0.02, 29.18], [-0.93, 2.26, 31.59], [-2.85, 0.53, 31.69], [-8.52, 2.82, 6.97], [-10.41, 4.54, 7.18], [-8.52, 2.26, 9.44], [-10.41, 0.55, 9.66], [-8.52, 4.04, 12.49], [-10.41, 2.34, 12.75], [-8.52, 0.05, 14.98], [-10.41, 1.75, 15.25], [-8.52, 2.82, 17.94], [-10.41, 4.52, 18.21], [-8.52, 2.23, 20.43], [-10.41, 0.53, 20.7], [-8.52, 4.04, 23.39], [-10.41, 2.34, 23.66], [-8.52, 0.05, 25.89], [-10.41, 1.75, 26.15], [-8.51, 2.87, 29.0], [-10.41, 0.02, 29.2], [-8.5, 2.3, 31.49], [-10.37, 0.55, 31.68], [-7.56, 3.32, 53.51], [-10.4, 2.94, 53.51], [-0.59, 2.13, 52.74], [-9.1, 4.13, 52.74], [-10.76, 0.62, 52.07], [-7.92, 1.06, 52.07], [-9.25, 3.35, 50.96], [-0.73, 2.91, 50.96], [-8.03, 1.96, 50.26], [-10.86, 4.3, 50.26], [-1.13, 0.61, 49.5], [-9.65, 1.08, 49.5], [-10.93, 3.37, 48.5], [-8.09, 2.89, 48.5], [-9.73, 1.99, 47.73], [-1.21, 4.27, 47.73], [-8.52, 0.6, 46.97], [-0.01, 1.09, 46.97], [-1.31, 3.37, 45.95], [-9.82, 2.89, 45.96], [-0.1, 1.99, 45.19], [-8.62, 4.27, 45.19], [-10.25, 0.6, 44.43], [-7.42, 1.09, 44.43], [-8.71, 3.37, 43.41], [-0.2, 2.89, 43.41], [-7.51, 1.99, 42.65], [-10.35, 4.27, 42.65], [-0.63, 0.6, 41.89], [-9.15, 1.09, 41.89], [-10.44, 3.37, 40.87], [-7.6, 2.89, 40.87], [-9.24, 1.99, 40.11], [-0.72, 4.27, 40.11], [-8.03, 0.6, 39.35], [-10.87, 1.09, 39.35], [-0.8, 3.38, 38.32], [-9.32, 2.89, 38.33], [-10.95, 2.01, 37.59], [-8.11, 4.25, 37.6], [-9.72, 0.62, 36.88], [-1.22, 1.09, 36.87], [-8.21, 3.34, 35.77], [-11.03, 2.9, 35.76], [-1.34, 1.89, 35.1], [-9.86, 4.38, 35.11], [-0.07, 0.64, 34.38], [-8.56, 1.01, 34.35], [-1.89, 3.32, 53.51], [-4.73, 2.94, 53.51], [-6.27, 2.13, 52.74], [-3.43, 4.13, 52.74], [-5.09, 0.62, 52.07], [-2.25, 1.06, 52.07], [-3.57, 3.35, 50.96], [-6.41, 2.91, 50.96], [-2.35, 1.96, 50.26], [-5.19, 4.3, 50.26], [-6.81, 0.61, 49.5], [-3.97, 1.08, 49.5], [-5.25, 3.37, 48.5], [-2.41, 2.89, 48.5], [-4.05, 1.99, 47.73], [-6.89, 4.27, 47.73], [-2.84, 0.6, 46.97], [-5.69, 1.09, 46.97], [-6.98, 3.37, 45.95], [-4.14, 2.89, 45.96], [-5.78, 1.99, 45.19], [-2.94, 4.27, 45.19], [-4.57, 0.6, 44.43], [-1.74, 1.09, 44.43], [-3.04, 3.37, 43.41], [-5.87, 2.89, 43.41], [-1.83, 1.99, 42.65], [-4.67, 4.27, 42.65], [-6.3, 0.6, 41.89], [-3.47, 1.09, 41.89], [-4.77, 3.37, 40.87], [-1.93, 2.89, 40.87], [-3.56, 1.99, 40.11], [-6.4, 4.27, 40.11], [-2.35, 0.6, 39.35], [-5.19, 1.09, 39.35], [-6.48, 3.37, 38.33], [-3.63, 2.89, 38.33], [-5.26, 2.01, 37.6], [-2.42, 4.26, 37.59], [-4.05, 0.62, 36.89], [-6.88, 1.06, 36.89], [-2.52, 3.39, 35.75], [-5.36, 2.91, 35.76], [-7.03, 1.86, 35.12], [-4.19, 4.4, 35.11], [-5.73, 0.66, 34.35], [-2.92, 1.09, 34.37]], "relaxed_positions_A": [[-4.74, 2.82, 6.97], [-6.63, 4.54, 7.18], [-4.73, 2.26, 9.44], [-6.63, 0.55, 9.66], [-4.73, 4.04, 12.49], [-6.62, 2.34, 12.75], [-4.73, 0.05, 14.98], [-6.62, 1.75, 15.25], [-4.73, 2.82, 17.94], [-6.62, 4.52, 18.21], [-4.73, 2.23, 20.43], [-6.62, 0.53, 20.7], [-4.73, 4.04, 23.39], [-6.62, 2.34, 23.66], [-4.73, 0.05, 25.89], [-6.62, 1.75, 26.15], [-4.75, 2.76, 28.97], [-6.65, -0.08, 29.04], [-4.8, 2.17, 31.46], [-6.69, 0.41, 31.54], [-0.95, 2.82, 6.97], [-2.84, 4.54, 7.18], [-0.95, 2.26, 9.44], [-2.84, 0.55, 9.66], [-0.95, 4.04, 12.49], [-2.84, 2.34, 12.75], [-0.95, 0.05, 14.98], [-2.84, 1.75, 15.25], [-0.95, 2.82, 17.94], [-2.84, 4.52, 18.21], [-0.95, 2.23, 20.43], [-2.84, 0.53, 20.7], [-0.95, 4.04, 23.39], [-2.84, 2.34, 23.66], [-0.95, 0.05, 25.89], [-2.84, 1.75, 26.15], [-1.0, 2.76, 29.12], [-2.86, -0.08, 29.18], [-0.99, 2.15, 31.66], [-2.93, 0.43, 31.69], [-8.52, 2.82, 6.97], [-10.41, 4.54, 7.18], [-8.52, 2.26, 9.44], [-10.41, 0.55, 9.66], [-8.52, 4.04, 12.49], [-10.41, 2.34, 12.75], [-8.52, 0.05, 14.98], [-10.41, 1.75, 15.25], [-8.52, 2.82, 17.94], [-10.41, 4.52, 18.21], [-8.52, 2.23, 20.43], [-10.41, 0.53, 20.7], [-8.52, 4.04, 23.39], [-10.41, 2.34, 23.66], [-8.52, 0.05, 25.89], [-10.41, 1.75, 26.15], [-8.56, 2.79, 28.9], [-10.48, -0.07, 29.18], [-8.52, 2.21, 31.37], [-10.36, 0.46, 31.66], [-7.55, 3.35, 53.26], [-10.39, 2.97, 53.26], [-0.57, 2.16, 52.49], [-9.09, 4.16, 52.48], [-10.75, 0.65, 51.82], [-7.91, 1.09, 51.82], [-9.23, 3.38, 50.71], [-0.72, 2.94, 50.71], [-8.01, 1.99, 50.01], [-10.85, 4.33, 50.01], [-1.11, 0.64, 49.25], [-9.63, 1.11, 49.25], [-10.91, 3.4, 48.25], [-8.07, 2.92, 48.25], [-9.71, 2.02, 47.48], [-1.19, 4.3, 47.48], [-8.51, 0.63, 46.72], [0.01, 1.12, 46.72], [-1.29, 3.4, 45.7], [-9.8, 2.92, 45.7], [-0.08, 2.02, 44.94], [-8.6, 4.3, 44.94], [-10.24, 0.63, 44.18], [-7.4, 1.12, 44.18], [-8.7, 3.4, 43.16], [-0.18, 2.92, 43.16], [-7.49, 2.02, 42.4], [-10.33, 4.3, 42.4], [-0.61, 0.63, 41.64], [-9.13, 1.12, 41.64], [-10.43, 3.4, 40.62], [-7.59, 2.92, 40.62], [-9.22, 2.02, 39.86], [-0.71, 4.3, 39.86], [-8.03, 0.61, 39.11], [-10.87, 1.13, 39.11], [-0.76, 3.43, 38.06], [-9.29, 2.88, 38.07], [-10.94, 2.02, 37.32], [-8.1, 4.27, 37.33], [-9.76, 0.58, 36.63], [-1.27, 1.19, 36.61], [-8.16, 3.4, 35.51], [-10.98, 2.85, 35.48], [-1.3, 1.97, 34.76], [-9.84, 4.34, 34.82], [-0.14, 0.54, 34.19], [-8.59, 1.09, 34.15], [-1.87, 3.35, 53.26], [-4.71, 2.97, 53.26], [-6.25, 2.16, 52.49], [-3.41, 4.16, 52.48], [-5.07, 0.65, 51.82], [-2.23, 1.09, 51.82], [-3.55, 3.38, 50.71], [-6.39, 2.94, 50.71], [-2.33, 1.99, 50.01], [-5.17, 4.33, 50.01], [-6.79, 0.64, 49.25], [-3.95, 1.11, 49.25], [-5.24, 3.4, 48.25], [-2.4, 2.92, 48.25], [-4.03, 2.02, 47.48], [-6.87, 4.3, 47.48], [-2.83, 0.63, 46.72], [-5.67, 1.12, 46.72], [-6.97, 3.4, 45.7], [-4.13, 2.92, 45.7], [-5.76, 2.02, 44.94], [-2.92, 4.3, 44.94], [-4.56, 0.63, 44.18], [-1.72, 1.12, 44.18], [-3.02, 3.4, 43.16], [-5.86, 2.92, 43.16], [-1.81, 2.02, 42.4], [-4.65, 4.3, 42.4], [-6.29, 0.63, 41.64], [-3.45, 1.12, 41.64], [-4.75, 3.4, 40.62], [-1.91, 2.92, 40.62], [-3.55, 2.02, 39.86], [-6.38, 4.3, 39.86], [-2.34, 0.62, 39.1], [-5.19, 1.14, 39.11], [-6.46, 3.41, 38.08], [-3.6, 2.9, 38.06], [-5.25, 2.03, 37.33], [-2.4, 4.3, 37.31], [-4.08, 0.59, 36.63], [-6.9, 1.12, 36.64], [-2.47, 3.46, 35.47], [-5.33, 2.9, 35.51], [-7.0, 1.93, 34.85], [-4.15, 4.38, 34.83], [-5.76, 0.61, 34.14], [-2.99, 1.21, 34.16]], "largest_force_eV_per_A": 0.074}, "notes_on_the_results": {"warnings": ["The calculated cell of GeSe differs in shape from its measured one by over 5%, so the fit and the strains may not be the real crystal's."]}, "run_times": ["structure search with the learned potential PET-MAD and D3 (156 atoms): 444 s on 16 vCPUs (AMD EPYC).", "r²SCAN+rVV10 potentials and edges of a bulk crystal in our DFT code, 2 runs (6 to 8 atoms): 6 to 7 s each on 16 vCPUs (AMD EPYC).", "HSE06 band edges of a bulk crystal in our DFT code, 2 runs (6 to 8 atoms): 10 to 16 s each on 16 vCPUs (AMD EPYC, Intel Xeon).", "r²SCAN+rVV10 relaxation of a slab in our DFT code, 3 runs (60 to 156 atoms): 63 to 3,841 s each on 16 vCPUs (AMD EPYC).", "r²SCAN+rVV10 single point of a slab in our DFT code (156 atoms): 383 s on 60 vCPUs (AMD EPYC).", "r²SCAN+rVV10 single point of a slab in our DFT code, 2 runs (60 to 96 atoms): 45 to 175 s each on 16 vCPUs (AMD EPYC)."]}